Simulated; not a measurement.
{"formula": "La4IrPt", "space_group": "C2/c", "property": "Mössbauer parameters", "of": {"nucleus": "193Ir"}, "method": {"name": "r²SCAN", "program": "dft", "known_error": "These runs use's own PAW data, which differ from the ground state's."}, "notes": ["Spin–orbit coupling is left out, which can move the gradients at and beside Ir and Pt. In our tests it moved some heavy elements' by next to nothing, and Bi's in Bi₂Se₃ by over half."], "caution": "The crystal's structure or ground state is in some doubt; see the notes after the results.", "values": {"sites": {"Ir": {"isomer_shift_mm_per_s": 3.39, "quadrupole_splitting_mm_per_s": -5.44, "Vzz_1e21_V_per_m2": -33.2, "asymmetry": 0.62, "Vzz_axis": "at 89° to its shortest bond (to La)"}}}, "structure": {"cell": {"a": 8.673, "b": 15.168, "c": 7.261, "beta": 126.47}, "sites": [["La", "8f", 0.2279, 0.2132, 0.2284], ["La", "8f", 0.246, 0.0359, 0.7497], ["Ir", "4e", 0, 0.0942, 0.25], ["Pt", "4e", 0, 0.5984, 0.25]], "relaxed_in": "r²SCAN", "starting_structure": "a calculated one from the Alexandria database"}, "ground_state": {"method": "r²SCAN", "program": "dft", "energy_above_hull_meV_per_atom": 45, "magnetic_order": "none"}, "notes_on_the_results": {"notes": ["The parameters are for atoms at rest. Velocities are for the γ ray of 73 keV. The splitting has the sign of eQVzz, for the ground level's tabulated quadrupole moment Q of +751 mb (Stone, IAEA, INDC(NDS)-0833, 2021).", "By Löwdin's projections in the DFT code, Ir's d orbitals hold 8.06 electrons, and dxy + dx²−y² − (dxz + dyz)/2 − dz² is −0.07, with z along the axis of Vzz. These counts move charge from anions to cations, so they compare only between sites with like neighbours, and to about 0.03 electron. A positive imbalance makes Vzz more positive, but uneven p orbitals, which aren't counted, often outweigh it.", "The isomer shift is against Ir metal, from the density at the nucleus by a straight line that is fitted to the measured shifts of 7 sites. So few sites make the known error itself unsure, and five of them are complex ions, which we calculated in salts of our own choice.", "The remaining notes are on the crystal's structure and ground state.", "Another structure of this formula, one from Alexandria in space group P2/m, lies 25 meV per atom below the crystal."]}, "run_times": {"this_property": ["r²SCAN single point with electric field gradients (12 atoms, 540 k-points): 52 s on 16 vCPUs (Intel Xeon).", "r²SCAN single point with electric field gradients on a coarser k-mesh as a check (12 atoms, 245 k-points): 67 s on 4 vCPUs (Intel Xeon).", "r²SCAN single point (12 atoms, 245 k-points): 34 s on 16 vCPUs (Intel Xeon).", "Together these used 27 vCPU-minutes."]}}